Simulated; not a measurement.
{"fragment": "CH3CH2OH", "formula": "C2H6O", "covered_by": "PF3*, 3 in the cell, or 2.9 a nm²", "face": "Ir(111)", "about": "Part of a network of reactions for the thermal atomic layer deposition of Ir on itself. The slab was cut from the crystal at rev-vdW-DF2's lattice (a = 3.859 Å), and is 11.1 Å thick, with its lowest 67% of atoms held. In rev-vdW-DF2's tests of this slab with Cl, CO and an adatom, a finer k-mesh than the energies' moved an energy of adsorption by up to 0.02 eV (1.0%), a wider cell (where the site was the same) by 0.05 eV (2.3%), and more held layers by 0.06 eV (2.9%), where the percentages are of those energies' mean size.", "method": "Plane-wave PAW DFT in our DFT code. rev-vdW-DF2 made the structures and vibrations, from starts that learned potentials proposed, and r²SCAN+rVV10, optB88-vdW and RPBE are single points on those structures. optB88-vdW is close kin to rev-vdW-DF2, so their agreement shows little. RPBE has no dispersion, so it binds large fragments too weakly, to the slab and to each other. A star marks what is adsorbed. Energies are electronic, with no zero-point energy unless they say so. PET-MAD ran with D3 dispersion. The slab is Ir96, with its lowest 64 atoms held, in a cell of 1.03 nm² by 30 Å, with a dipole correction. Its k-mesh is 2×2 shifted for structures and 3×3 shifted for energies, which are extrapolated from a Gaussian smearing of 0.2 eV. Each energy had a search for lower electronic states. rev-vdW-DF2's also tested for a magnet, and the other methods have spin only where it found one. In a bond or a structure the slab's atoms are marked (s) and the layer's (l), and z is from the slab's highest atom under the layer alone. Atoms count as bonded within 1.22 times the sum of their covalent radii plus 0.1 Å, and hollows of different stacking aren't told apart. Wavenumbers are with the slab held still, so by the reduced mass the stretch of a bond to one of its atoms is too low, by up to about half where that atom is much the lighter. The layer is held still too, so the stretch of a heavy atom's bond to one of its light atoms can be several times too low. The layer's copies are spectators, and whatever the equation names is added to them. Every structure has that same count, which stay whole on the slab but are arranged anew, and its energy is taken against the layer alone, as its own search arranged it, which needn't be the lowest way. What is added can squeeze the spectators into the rest of a small cell, which can cost more than on a wide face at this coverage. Only a metal atom that is added, bare or in a complex, may bond to spectators, and not if one of its ligands is their like. Any other bond to one counts as another species, and so as another step. Whether such a layer would form, or last at a process's temperature, isn't tested here.", "the_layer_alone_in_rev-vdW-DF2": {"copies_by_their_bonds": {"P to 1 Ir": 3}}, "known_errors": ["Against 9 binding energies of H, O and small molecules on Ru, Rh and Ir, derived from measurements, the mean absolute error was 0.33 eV (29% of the mean size) in rev-vdW-DF2, 0.49 (43%) in r²SCAN+rVV10, 0.33 (29%) in optB88-vdW and 0.29 (25%) in RPBE. In rev-vdW-DF2, all of them were too strong. RPBE's error is mostly that of NH₃ and two alkanes, which it binds too weakly or not at all. In rev-vdW-DF2, 7 differences between them of over 0.2 eV (0.61 on average) were 25% off, and 100% had the right sign. So rev-vdW-DF2 missed our pass mark (0.2 eV and 25%, with differences under 50% off and 85% right in sign). Trends between faces are barely tested. No measured case had a halogen, a precursor or a large ligand, or was on Mo or a compound.", "That check is of clean faces. Among spectators only two values were checked, water's binding among O on Ru and CO's barrier to burning among O on Rh (with 0.44 of a layer, against the measured 0.5), and the mean absolute error was 0.18 eV (20% of the mean size) in rev-vdW-DF2, 0.33 (37%) in r²SCAN+rVV10, 0.18 (21%) in optB88-vdW and 0.27 (30%) in RPBE. These are too few for a pass.", "A lower arrangement may exist. A fragment that is no step's reactant has seldom had such a start.", "Of 161 random states and tops on covered faces, a search twice as long from another seed found one lower by over 0.1 eV for 29 (18%), by 1.12 eV at most, and only a higher one for 25. It found one for 1 of the 2 that had none.", "In 14 random cases with no spin in the narrower cells, VASP's r²SCAN+rVV10 gave the saddles' heights over their two ends within 0.008 eV of this program's on average (1.0% of their mean size), and 0.04 eV at worst."], "search": "The learned potential PET-MAD relaxed 72 starts, and then 32 changes to the lowest. Another learned potential relaxed the lowest again. DFT relaxed 5 of the proposed structures.", "reaction": "CH3CH2OH(g) → CH3CH2OH*", "its_energy_eV": {"covered": {"rev-vdW-DF2": -0.84, "r²SCAN+rVV10": -1.02, "optB88-vdW": -0.93, "RPBE": -0.03, "range": "0.99 eV, 140% of their mean size (0.18 eV without RPBE)", "signs": "too near zero to tell"}, "clean": {"rev-vdW-DF2": -0.79, "r²SCAN+rVV10": -1.0, "optB88-vdW": -0.83, "RPBE": 0.04}}, "rise_from_the_clean_face_eV": {"rev-vdW-DF2": -0.06, "r²SCAN+rVV10": -0.02, "optB88-vdW": -0.11, "RPBE": -0.07, "range": "0.09 eV, of values near zero (0.09 eV without RPBE)", "signs": "too near zero to tell"}, "in_rev-vdW-DF2": {"bonded": "O to 1 Ir", "bonded_on_the_clean_face": "O to 1 Ir", "bonds_to_the_slab_Å": {"O8–Ir(s)": [2.24]}, "own_bonds_Å": {"C1–H2": 1.1, "C1–H3": 1.1, "C1–H4": 1.1, "C1–C5": 1.51, "C5–H6": 1.1, "C5–H7": 1.1, "C5–O8": 1.46, "O8–H9": 0.98}, "bader_charge_e": 0.12, "bader_charges_e": {"C1": 0.03, "H2": 0.02, "H3": 0.01, "H4": 0.02, "C5": 0.42, "H6": 0.04, "H7": 0.03, "O8": -1.02, "H9": 0.57}, "work_function_eV": {"the_layer_alone": 5.55, "with_it": 4.89}, "wavenumbers_cm-1": "45 68 76 120 161 190 251 468 564 793 839 989 1038 1093 1223 1294 1344 1363 1436 1439 1456 2934 2952 3000 3019 3033 3529", "to_the_nearest_spectators_Å": ["H9–F(l) 2.59", "H2–F(l) 3.10", "C5–F(l) 3.19"], "structure_Å": "C1 0.00 0.00 4.36; H2 0.45 -0.97 4.62; H3 -1.07 -0.03 4.60; H4 0.46 0.77 4.99; C5 0.23 0.34 2.91; H6 1.30 0.35 2.65; H7 -0.21 1.31 2.62; O8 -0.34 -0.71 2.06; H9 -1.30 -0.75 2.21; Ir(s) -0.22 -0.56 -0.17; F(l) -3.25 0.81 2.90; F(l) 2.54 -2.51 2.92; F(l) 1.86 3.08 2.98"}, "run_times": ["a search for a fragment's layers with the learned potential PET-MAD (128 atoms): 2,328 s on 16 vCPUs (AMD EPYC).", "anneals by molecular dynamics, and relaxations with a learned potential, and not DFT (108 atoms): 124 s on one shared H100.", "relaxations with a learned potential, and not DFT, 2 runs (108 to 117 atoms): 2 s each on one shared H100.", "rev-vdW-DF2 relaxation of a slab in our DFT code, 10 runs (108 to 117 atoms): 72 to 532 s each on 16 vCPUs (AMD EPYC, Intel Xeon).", "rev-vdW-DF2 single point on a slab in our DFT code, with a search for lower electronic states, 4 runs (108 to 117 atoms): 66 to 862 s each on 16 vCPUs (AMD EPYC, Intel Xeon).", "a search for a fragment's poses with the learned potential PET-MAD (105 atoms): 680 s on 16 vCPUs (AMD EPYC).", "a search for a fragment's poses among spectators with the learned potential PET-MAD (117 atoms): 676 s on 16 vCPUs (AMD EPYC).", "r²SCAN+rVV10 single point on a slab in our DFT code, with a search for lower electronic states, 2 runs (108 to 117 atoms): 303 to 377 s each on 16 vCPUs (AMD EPYC, Intel Xeon).", "optB88-vdW single point on a slab in our DFT code, with a search for lower electronic states, 2 runs (108 to 117 atoms): 170 to 257 s each on 16 vCPUs (Intel Xeon).", "RPBE single point on a slab in our DFT code, with a search for lower electronic states, 2 runs (108 to 117 atoms): 60 to 134 s each on 16 vCPUs (AMD EPYC, Intel Xeon).", "rev-vdW-DF2 force constants of an adsorbate by finite differences in our DFT code, 2 runs (117 atoms): 801 to 1,086 s each on 16 vCPUs (AMD EPYC, Intel Xeon)."]}